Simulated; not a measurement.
{"formula": "Ba2UCd2As4", "space_group": "C2/m", "property": "magnetic ground state among collinear orders", "method": {"name": "r²SCAN+rVV10", "program": "dft", "known_error": "On compounds of Ce, Yb and the actinides in our tests, it told rightly whether a magnet has a net moment or is an antiferromagnet in 29 of 41, and gave moments to 30 of 43 that have no magnetic order. Its competing phases and elements may have used any of our builds. Put on one zero, their energies agreed within 0.13 meV per atom in nine of ten, but about one magnetic run in fifty ended in another state."}, "notes": ["The moments are spins alone, and a site's is that within a sphere whose radius is about 0.4 of its atom's shortest bond.", "A label such as As2 counts that element's sites, in the structure's order.", "The values with spin–orbit coupling rest on a further run, with no atom moved and the spins started along c. All the others leave it out. A small change in an actinide's spin doesn't show that the coupling matters little.", "A partly filled 5f shell has several states in r²SCAN, and a calculation can end in one that is up to 0.1 eV per atom above the lowest, with another gap and another ranking of the magnetic orders. In our tests, r²SCAN's volumes for metals with moments on uranium ran from 4% too small to 7% too large.", "The moments on uranium are the spins alone, without the orbital moment, which opposes the spin and is usually as large or larger. The real moments on uranium, and their order, may be quite different, and in many such metals they vanish.", "DFT can miss strong correlation in the 5f bands of uranium, so the real states at the Fermi level may be quite different.", "r²SCAN+rVV10 can give a metal moments that are too large, or that the real one lacks, and can choose the wrong order."], "caution": "Some of these results are doubtful; see the notes after them.", "structure": {"cell": {"a": 15.759, "b": 4.32, "c": 7.776, "beta": 109.88}, "sites": [["Ba", "4i", 0.1308, 0, 0.5707], ["U", "2a", 0, 0, 0], ["Cd", "4i", 0.3245, 0, 0.008], ["As", "4i", 0.2021, 0, 0.2081], ["As", "4i", 0.491, 0, 0.2457]], "relaxed_in": "r²SCAN+rVV10", "starting_structure": "a calculated one from the Alexandria database"}, "values": {"magnetic_order": "antiferromagnetic", "kind_of_order_is_decided_in_this_method": true, "net_moment_μB_per_formula_unit": 0.0, "site_moments_μB": {"U": [2.18, -2.18], "As2": [0.08, -0.08]}, "with_spin_orbit": {"sizes_of_spin_moments_μB": {"U": 2.01}}, "without_it_on_the_same_k_points": {"sizes_of_spin_moments_μB": {"U": 2.19}}, "list_of_orders": [{"order": "the ground state's order (spins opposed in none of the U–U pairs at 4.32 Å, all at 7.78 Å and none at 8.17 Å)", "energy_meV_per_magnetic_atom": -9.2}, {"order": "spins opposed in none of the U–U pairs at 4.32 Å, all at 7.78 Å and all at 8.17 Å", "energy_meV_per_magnetic_atom": -8.6}, {"order": "spins opposed in none of the U–U pairs at 4.32 Å, none at 7.78 Å and all at 8.17 Å", "energy_meV_per_magnetic_atom": -1.5}, {"order": "parallel spins", "energy_meV_per_magnetic_atom": 0}, {"order": "spins opposed in all of the U–U pairs at 4.32 Å, all at 7.78 Å and half at 8.17 Å", "energy_meV_per_magnetic_atom": 18.8}]}, "ground_state": {"method": "r²SCAN+rVV10", "program": "dft", "energy_above_hull_meV_per_atom": 0}, "notes_on_the_results": {"notes": ["By their coarse meshes of k-points, the list's energies can be several meV off.", "Spins are parallel out to 4.32 Å, and opposed in all of the U–U pairs at 7.78 Å and in none at 8.17 Å. The spins form alternating (001) layers, 7.3 Å apart.", "This is the lowest state found from seven collinear starts. The list's distances and energies, per U, are from rougher runs with fewer k-points, on the structure relaxed from parallel spins. With the full k-points, and relaxed only where that promised a gain, this state lies 11.2 meV per U below parallel spins. Relaxing this order promised next to no gain, so its structure is the one to which the parallel start relaxed. The list leaves out further states, from +22 up."]}}